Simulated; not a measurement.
{"formula": "SmCuW2O8", "space_group": "P-1", "property": "Bader charges", "method": {"name": "r²SCAN, with Bader's analysis of the density", "program": "our DFT code", "known_error": "In our tests on ten compounds of lanthanides with 4f in the core, our DFT code's charge on the lanthanide was 0.03 to 0.08 e higher than VASP's, and no other element's differed by more."}, "notes": ["Sites are numbered by element in the order of the structure's list, and are given only where an element's atoms differ by 0.05 e or more.", "A Bader charge is not an oxidation state: in a salt it's usually smaller, and in an alloy it also counts how the atoms share the space.", "Our own script averages the atoms' charges, and gives any maximum of the density on a bond between two like atoms of a non-metal or metalloid to those atoms.", "The values leave out spin–orbit coupling.", "The remaining notes are on the crystal's structure and ground state.", "Sm is calculated as trivalent, with its 4f electrons held in the core, so their moment and levels are left out. Its PAW file is pslibrary's, regenerated with an added f projector that was set by agreement with VASP.", "r²SCAN binds monovalent Cu in oxides too weakly against divalent Cu and the metal, by about 0.1 eV for each Cu atom in our test against measurement. So it makes Cu₂O unstable against CuO and Cu, though the real one is stable. Sm's empty 4f level may really lie below the conduction band, and narrow the gap.", "r²SCAN puts Cu's and Ag's filled d levels too high, so such a compound's gap is typically 0.8 to 1.5 eV too narrow, and can close.", "The ground state's values with spin–orbit coupling are our DFT code's without it, plus the changes that VASP finds in r²SCAN, since our DFT code can't add it with our PAW files that hold 4f electrons in the core."], "values": {"mean_charges_e": {"Sm": 2.33, "Cu": 0.83, "W": 3.05, "O": -1.16}, "charges_of_unlike_sites_e": {"O1": -1.14, "O2": -1.24, "O3": -1.16, "O4": -1.12, "O5": -1.04, "O6": -1.2, "O7": -1.11, "O8": -1.25}, "mean_basin_volumes_Å3": {"Sm": 15.1, "Cu": 13.6, "W": 9.2, "O": 13.5}}, "structure": {"cell": {"a": 7.164, "b": 7.343, "c": 7.465, "alpha": 115.18, "beta": 115.29, "gamma": 91.39}, "sites": [["Sm", "2i", 0.1775, 0.2827, 0.4528], ["Cu", "2i", 0.2258, 0.6869, -0.0324], ["W", "2i", 0.2714, 0.3006, 0.0327], ["W", "2i", 0.3526, 0.8965, 0.6998], ["O", "2i", 0.0565, 0.3118, 0.1004], ["O", "2i", 0.1446, 0.9909, 0.8019], ["O", "2i", 0.1771, 0.6393, 0.5521], ["O", "2i", 0.1918, 0.3638, 0.8074], ["O", "2i", 0.2851, 0.9864, 0.5033], ["O", "2i", 0.39, 0.1722, 0.263], ["O", "2i", 0.4672, 0.5352, 0.2639], ["O", "2i", 0.4832, 0.8269, 0.0138]], "relaxed_in": "r²SCAN", "starting_structure": "a measured one from the Crystallography Open Database"}, "ground_state": {"method": "r²SCAN", "program": "our DFT code", "energy_above_hull_meV_per_atom": 20, "magnetic_order_without_4f_moments": "none"}, "run_times": {"this_property": ["Our DFT code, r²SCAN single point with Bader charges (24 atoms, 150 k-points): 34 s on 16 vCPUs (AMD EPYC)."]}}